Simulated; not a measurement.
{"formula": "K3CuCl5", "space_group": "Ibam", "property": "magnetic ground state among collinear orders", "method": {"name": "r²SCAN+rVV10", "program": "dft", "known_error": "On insulators without a U in our tests, it told rightly whether a magnet has a net moment or is an antiferromagnet in 124 of 135, missed measured ordered moments by 0.4 μB on average, and gave an order to 9 of 22 that really have none. Its competing phases and elements may have used any of our builds. Put on one zero, their energies agreed within 0.13 meV per atom in nine of ten, but about one magnetic run in fifty ended in another state."}, "notes": ["The moments are spins alone, and a site's is that within a sphere whose radius is about 0.4 of its atom's shortest bond.", "A label such as Cl2 counts that element's sites, in the structure's order.", "Without a U, the gap in r²SCAN+rVV10 of a compound with moments on an open d shell can be several times too narrow."], "caution": "Some of these results are doubtful; see the notes after them.", "values": {"magnetic_order": "ferromagnetic", "kind_of_order_is_decided_in_this_method": false, "net_moment_μB_per_formula_unit": 1.0, "magnetisation_T": 0.049, "site_moments_μB": {"Cu": 0.59, "Cl2": 0.07}, "list_of_orders_from_another_structure_or_filling": [{"order": "parallel spins", "energy_meV_per_magnetic_atom": 0}, {"order": "spins opposed in none of the Cu–Cu pairs at 5.84 Å and all at 7.04 Å", "energy_meV_per_magnetic_atom": 0.1}, {"order": "spins opposed in half of the Cu–Cu pairs at 5.84 Å and none at 7.04 Å", "energy_meV_per_magnetic_atom": 0.2}, {"order": "spins opposed in all of the Cu–Cu pairs at 5.84 Å and all at 7.04 Å", "energy_meV_per_magnetic_atom": 0.3}]}, "structure": {"cell": {"a": 8.071, "b": 8.436, "c": 14.087}, "sites": [["K", "4a", 0, 0, 0.25], ["K", "8j", 0.1635, 0.3398, 0], ["Cu", "4b", 0.5, 0, 0.25], ["Cl", "4c", 0, 0, 0], ["Cl", "16k", 0.1275, 0.3379, 0.3512]], "relaxed_in": "r²SCAN+rVV10", "starting_structure": "a calculated one from the Alexandria database"}, "ground_state": {"method": "r²SCAN+rVV10", "program": "dft", "energy_above_hull_meV_per_atom": 31}, "notes_on_the_results": {"notes": ["By their coarse meshes of k-points, the list's energies can be several meV off.", "The runs in the list of orders had another structure, spin state or filling of the orbitals than the ground state, so their energies don't measure the coupling of its spins.", "The lowest orders that were compared lie within 1 meV per magnetic atom of each other, so in this method the crystal would order only below about 10 K, if at all, unless other pairs of spins couple more strongly.", "The crystal's relaxation began in space group I4/mcm with 18 atoms in the primitive cell, and didn't keep that symmetry.", "The magnetic order is undecided, since the lowest states are too close to rank with confidence. One of them has opposed spins and no net moment, and the values are for another.", "This is the lowest state found from 15 collinear starts. The list's distances and energies, per Cu, are from rougher runs with fewer k-points, on one structure close to the final one. With the two compared states relaxed and with the full k-points, the best other state lies 0.1 meV per Cu higher. In the rougher runs, an opposed order at +0.2 meV per Cu has a gap in r²SCAN+rVV10 that is 0.08 eV wider than parallel spins'. The list leaves out further states, from +0.5 up.", "The starting structure's symmetry leaves electrons in a partly filled degenerate level, so strains that split it were tried too, and led to this state.", "Parallel spins gain 186 meV per Cu on leaving the crystal's symmetry, under which the electrons share a degenerate level's orbitals equally. That comes from filling some of those orbitals rather than others, together with the distortion, and mostly from the filling if the atoms hardly move."]}}